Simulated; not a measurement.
{"formula": "TiB2", "space_group": "P6/mmm", "property": "the elastic constants, and the bulk, shear and Young's moduli", "method": {"name": "small strains, starting from the crystal as relaxed in rVV10", "program": "VASP 6.6.1", "run_in": "rVV10", "as_run": ["VASP strained the relaxed crystal, in rVV10."], "in_general": "The cell is strained slightly along each independent direction, its atoms are relaxed, and the elastic constants are read from the stresses, in the ground state's own method and magnetic order. The moduli are Hill's means for a dense polycrystal at 0 K. They say how a perfect crystal gives at first, and nothing of when it yields or breaks. Our DFT code, VASP or ABINIT gives the forces and stresses, and our own scripts fit the constants to them. Outside our DFT code they also relax the atoms, and they correct VASP's stress for its cutoff."}, "notes": ["VASP strained the relaxed crystal, in rVV10."], "structure": {"cell": {"a": 3.032, "c": 3.238}, "sites": [["Ti", "1a", 0, 0, 0], ["B", "2d", "1/3", "2/3", 0.5]], "relaxed_in": "rVV10", "starting_structure": "a measured one from the Crystallography Open Database"}, "values": {"bulk_modulus_in_GPa": 252, "shear_modulus_in_GPa": 252, "Young's_modulus_in_GPa": 567}, "notes_on_the_results": {"notes": ["Elastic constants in GPa (atoms relaxed under strains of about 2%, x along a and y in the plane of a and b): C₁₁ = 642, C₁₂ = 68.8, C₁₃ = 107, C₃₃ = 437, C₄₄ = 256.", "A polycrystal, by Hill's mean: bulk modulus 252 GPa, shear modulus 252 GPa, Young's modulus 567 GPa, Poisson's ratio 0.12."]}, "run_times": {"this_calculation": ["The learned potential PET-OMat, finite-difference Hessian to precondition DFT's relaxation, 4 runs (3 atoms): 1 to 9 s each on 4 vCPUs (AMD EPYC), summing to 20 s.", "VASP, rVV10 relaxation in a fixed cell for the elastic constants, 4 runs (3 atoms, 13,248 k-points): from 54 s (1 step) to 5.2 min (2 steps) on 16 vCPUs (AMD EPYC), summing to 12 min.", "Together these used 3.2 vCPU-hours."]}}